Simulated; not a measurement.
{"material": "amorphous SiO₂/largely crystalline HfO₂ with an oxide layer of 50% Ac and 50% Sn", "family": "dipole layers between amorphous silica and largely crystalline hafnia", "design": {"dopant": "Ac", "codopant": "Sn", "share": 50}, "added_cations_1e14_per_cm2": {"Ac": 3.63, "Sn": 3.63}, "method": "Learned potentials made this structure. NEP89 quenched the two films, and PET-MAD relaxed them, and then, with every mass set to 25 u, melted the middle of the stack at 5000 K, held it at 3200 K for 4.5 ps, cooled it to 1400 K in 9 ps and then to 100 K, and relaxed it. r²SCAN at 500 eV (PAW, Γ point, dipole correction) then relaxed it for up to 12 steps, towards 0.12 eV/Å. Atoms tagged 0 stayed where the potentials put them, and those tagged 2 moved as one body. The undoped stacks' and crystalline oxides' values were calculated beforehand in the DFT code, with the same PAW files. A threshold shift is the vacuum step of a blank, which is the same stack with a layer of HfO₂, less this stack's.", "check_against_measurements": "This method missed its check: for six elements, differences between mean shifts were 0.32 V off, where 0.25 was allowed and predicting no change gives 0.44. That supports a large change's direction, and not its size. The other quantities are unchecked. No measured shift was compared for Ac. No measured shift was compared for Sn.", "limits": "There is no silicon channel, gate metal or fixed charge, and the layer was put at the interface by hand. The potentials have no explicit long-range electrostatics. PET-MAD's energies favour large dipoles more than r²SCAN's do, so it probably exaggerates differences between layers. The slab's free faces can set its gap. The melt's height is fixed by an assumed volume for each oxide, which the added thickness mostly repeats.", "note": "This is one small glass. Its step scatters from glass to glass by 0.6 to 1.2 V, depending on the layer, so only the mean of many is a prediction. A state's shares are as the DFT code divides it among the atoms, and another division would give other shares.", "zero_of_the_shifts": "The blank only adds HfO₂ to HfO₂, which should shift nothing, yet its vacuum step lies 0.26 ± 0.05 V from that of the stack with no layer, for an unknown cause. So the zero of these shifts is unsure by about that much, and those from the blank were mostly more negative than the measured ones.", "threshold_shift_of_all_cells_V": {"mean": -0.503, "standard_error": 0.077, "cells": 111, "mean_from_the_stack_with_no_layer": -0.244}, "left_out_of_the_mean_because": "the gap was under 0.2 eV", "r2SCAN": {"vacuum_step_hafnia_less_silica_eV": -0.636, "slab_gap_eV": 0.023, "highest_filled_state_shares": {"Si": 0.0, "O": 0.95, "Hf": 0.04, "Ac": 0.0, "Sn": 0.0}, "lowest_empty_state_shares": {"Si": 0.01, "O": 0.8, "Hf": 0.01, "Ac": 0.0, "Sn": 0.17}, "threshold_shift_V": -0.991, "largest_force_left_eV_per_angstrom": 0.087, "dopants": {"Ac": {"effective_coordination_number": 7.65, "oxygen_bond_angstrom": 2.618, "share_of_its_oxygens_on_Si": 0.3, "share_of_its_oxygens_on_Hf": 0.7}, "Sn": {"effective_coordination_number": 4.29, "oxygen_bond_angstrom": 2.001, "share_of_its_oxygens_on_Si": 0.36, "share_of_its_oxygens_on_Hf": 0.36}}, "Si_O_Si_bridges": 43, "oxygens_on_one_Si": 10, "O_O_bonds": 0}, "structure_from_the_learned_potentials": {"cell_angstrom": [10.5, 10.5, 30.0], "elements": "Si Si O O Si O O Si O Si Si Si O O O O Si Si O O O O Si O O O O O Si O Si O O O O O Si O Si O Si O O O O O O O O O Si O Si Si Si Si O Si O O O O O Si Si O O O O O O Si O O O O O O Hf O O O O O Hf O O Hf O Hf O O Hf O O O Hf Hf O Hf Hf O O Hf O O O O Hf Hf O Hf Hf Hf O O O O Hf O O O O O O O Hf O Hf Hf O O Hf O O O O Hf Hf Hf O Hf O O Ac O O O O Sn O Sn O Ac O O O Sn O O O Ac Sn O Ac O", "tags": "1001111011100101110100101010010110101001110001111110100011100001001110101122122121122222211111211212222112122221212111122211111121222121212111221111111111111111111111", "positions_angstrom": [[8.138, 2.514, 11.578], [10.06, 7.42, 6.565], [2.42, 7.739, 7.703], [3.693, 8.28, 10.078], [0.446, 3.668, 16.428], [0.669, 3.407, 9.888], [7.079, 2.182, 12.759], [6.4, 3.985, 7.111], [6.023, 10.39, 11.171], [2.831, 1.578, 12.088], [5.959, 9.669, 12.639], [7.18, 6.887, 6.259], [9.618, 8.591, 7.617], [4.282, 2.09, 12.543], [2.889, 2.609, 8.628], [0.922, 9.922, 10.716], [0.488, 3.4, 11.544], [7.609, 5.034, 9.746], [6.654, 5.325, 6.169], [0.318, 4.871, 12.311], [2.307, 5.9, 5.908], [6.117, 7.909, 5.528], [5.073, 5.196, 11.246], [0.992, 3.598, 7.102], [4.236, 4.162, 10.263], [8.722, 7.001, 5.699], [9.298, 7.669, 11.581], [6.251, 1.048, 8.675], [8.091, 9.01, 7.982], [4.94, 1.108, 20.049], [3.432, 8.661, 8.554], [2.766, 1.146, 10.54], [9.024, 8.394, 15.304], [0.709, 1.144, 8.549], [8.086, 1.339, 10.484], [4.889, 4.062, 7.681], [0.702, 5.222, 13.95], [2.571, 5.163, 8.382], [4.986, 8.916, 6.153], [2.17, 8.176, 12.222], [1.748, 0.308, 9.596], [9.962, 3.66, 17.721], [0.806, 8.001, 5.661], [0.138, 6.085, 7.326], [6.625, 2.439, 6.53], [5.573, 0.3, 13.792], [9.692, 2.55, 12.035], [0.143, 6.749, 14.206], [7.812, 3.911, 10.898], [8.9, 5.918, 9.591], [3.643, 7.847, 11.637], [2.778, 10.134, 8.546], [1.328, 9.574, 12.31], [1.266, 2.675, 8.436], [3.678, 4.028, 8.748], [6.469, 0.862, 7.05], [6.236, 5.79, 10.241], [5.62, 1.93, 13.466], [7.241, 8.939, 13.194], [7.447, 4.266, 8.311], [7.717, 10.283, 6.994], [4.834, 8.659, 7.759], [3.55, 8.438, 5.466], [6.99, 0.311, 9.946], [1.484, 5.181, 7.156], [7.299, 7.582, 7.744], [1.775, 2.774, 12.272], [7.792, 9.487, 9.473], [4.696, 8.657, 12.562], [5.354, 0.035, 6.126], [0.149, 9.374, 13.404], [2.321, 7.546, 6.089], [6.899, 4.683, 16.661], [7.318, 2.589, 18.837], [3.652, 4.367, 24.482], [6.097, 7.861, 24.53], [7.804, 0.844, 20.964], [6.417, 6.109, 22.718], [7.534, 0.861, 22.998], [2.646, 6.05, 18.915], [3.696, 6.106, 22.522], [6.781, 0.412, 16.6], [2.589, 7.847, 20.855], [8.95, 9.609, 22.521], [7.534, 4.36, 23.004], [8.904, 7.861, 24.479], [3.651, 0.862, 24.473], [2.285, 7.858, 23.0], [6.092, 0.857, 24.523], [1.189, 4.521, 19.147], [2.396, 9.391, 15.623], [10.008, 1.123, 19.654], [9.192, 9.863, 20.4], [6.974, 8.016, 16.99], [8.898, 0.863, 24.474], [0.555, 7.757, 17.104], [1.482, 7.773, 18.909], [10.198, 6.109, 24.107], [0.386, 9.121, 19.828], [2.285, 4.36, 23.004], [4.95, 9.607, 24.102], [6.416, 2.611, 22.716], [1.17, 9.61, 22.72], [6.248, 4.952, 14.606], [4.08, 0.886, 17.047], [6.096, 4.356, 24.534], [10.107, 10.361, 16.531], [8.944, 2.614, 22.522], [4.948, 6.108, 24.11], [2.282, 0.861, 23.002], [3.695, 2.617, 22.523], [9.002, 5.886, 20.476], [7.537, 7.859, 23.003], [6.355, 4.46, 18.731], [1.166, 6.108, 22.713], [2.607, 0.808, 20.866], [7.86, 6.072, 18.842], [8.002, 7.834, 20.821], [8.737, 2.536, 20.269], [8.902, 4.367, 24.48], [3.698, 9.607, 22.517], [1.165, 2.61, 22.712], [2.906, 9.237, 18.593], [5.153, 7.958, 20.643], [4.975, 4.343, 20.41], [2.43, 4.428, 20.906], [3.686, 2.697, 20.356], [5.48, 9.595, 18.703], [10.197, 9.608, 24.109], [4.007, 6.188, 20.394], [0.847, 7.857, 24.53], [0.841, 0.861, 24.531], [4.947, 2.61, 24.108], [5.332, 6.303, 18.741], [0.845, 4.357, 24.53], [7.63, 4.381, 20.821], [3.654, 7.86, 24.472], [3.963, 9.673, 20.306], [10.196, 2.61, 24.106], [6.611, 7.912, 19.12], [8.228, 9.352, 18.76], [5.717, 1.256, 18.15], [6.421, 9.608, 22.71], [8.944, 6.111, 22.521], [1.428, 0.718, 17.987], [1.472, 4.81, 17.043], [7.837, 6.144, 14.295], [10.13, 4.09, 20.417], [1.347, 2.38, 16.139], [8.248, 9.645, 16.767], [5.512, 2.918, 14.729], [0.56, 8.834, 15.388], [3.946, 6.294, 11.648], [4.594, 9.236, 16.218], [4.764, 5.864, 15.297], [5.674, 4.686, 12.633], [10.24, 4.329, 15.065], [0.064, 6.696, 10.393], [0.062, 6.327, 19.333], [2.267, 2.806, 18.914], [2.321, 0.247, 12.874], [3.504, 3.881, 16.043], [8.788, 7.688, 13.406], [4.877, 3.169, 18.141], [8.889, 6.112, 16.626], [2.189, 4.87, 14.298]]}, "structure_after_r2SCAN": {"cell_angstrom": [10.5, 10.5, 30.0], "elements": "Si Si O O Si O O Si O Si Si Si O O O O Si Si O O O O Si O O O O O Si O Si O O O O O Si O Si O Si O O O O O O O O O Si O Si Si Si Si O Si O O O O O Si Si O O O O O O Si O O O O O O Hf O O O O O Hf O O Hf O Hf O O Hf O O O Hf Hf O Hf Hf O O Hf O O O O Hf Hf O Hf Hf Hf O O O O Hf O O O O O O O Hf O Hf Hf O O Hf O O O O Hf Hf Hf O Hf O O Ac O O O O Sn O Sn O Ac O O O Sn O O O Ac Sn O Ac O", "tags": "1001111011100101110100101010010110101001110001111110100011100001001110101122122121122222211111211212222112122221212111122211111121222121212111221111111111111111111111", "positions_angstrom": [[8.181, 2.485, 11.55], [10.06, 7.42, 6.565], [2.42, 7.739, 7.703], [3.708, 8.268, 10.069], [0.304, 3.758, 16.206], [0.647, 3.413, 9.844], [7.113, 2.184, 12.724], [6.4, 3.985, 7.111], [5.918, 10.45, 11.092], [2.857, 1.594, 12.034], [5.955, 9.708, 12.542], [7.18, 6.887, 6.259], [9.618, 8.591, 7.617], [4.305, 2.101, 12.489], [2.889, 2.609, 8.628], [0.937, 9.886, 10.636], [0.492, 3.348, 11.484], [7.637, 5.013, 9.735], [6.654, 5.325, 6.169], [0.252, 4.875, 12.12], [2.307, 5.9, 5.908], [6.117, 7.909, 5.528], [5.091, 5.194, 11.2], [0.992, 3.598, 7.102], [4.239, 4.162, 10.25], [8.722, 7.001, 5.699], [9.359, 7.74, 11.424], [6.251, 1.048, 8.675], [8.091, 9.01, 7.982], [4.934, 1.385, 19.872], [3.432, 8.661, 8.554], [2.756, 1.163, 10.496], [9.006, 8.621, 15.108], [0.709, 1.144, 8.549], [8.098, 1.315, 10.46], [4.889, 4.062, 7.681], [0.583, 5.258, 13.79], [2.571, 5.163, 8.382], [4.986, 8.916, 6.153], [2.179, 8.167, 12.189], [1.748, 0.312, 9.562], [9.906, 3.706, 17.566], [0.806, 8.001, 5.661], [0.138, 6.085, 7.326], [6.625, 2.439, 6.53], [5.586, 0.319, 13.72], [9.736, 2.476, 12.014], [0.03, 6.764, 13.978], [7.917, 3.91, 10.885], [8.933, 5.9, 9.516], [3.667, 7.843, 11.625], [2.778, 10.134, 8.546], [1.356, 9.581, 12.207], [1.266, 2.675, 8.436], [3.678, 4.028, 8.748], [6.469, 0.862, 7.05], [6.273, 5.78, 10.214], [5.648, 1.959, 13.416], [7.337, 9.056, 12.905], [7.447, 4.266, 8.311], [7.717, 10.283, 6.994], [4.834, 8.659, 7.759], [3.55, 8.438, 5.466], [6.977, 0.309, 9.93], [1.484, 5.181, 7.156], [7.299, 7.582, 7.744], [1.802, 2.798, 12.218], [7.765, 9.472, 9.473], [4.719, 8.655, 12.551], [5.354, 0.035, 6.126], [0.114, 9.459, 13.23], [2.321, 7.546, 6.089], [6.856, 4.873, 16.485], [7.33, 2.882, 18.522], [3.619, 4.677, 24.134], [6.065, 8.172, 24.182], [7.768, 1.162, 20.595], [6.384, 6.42, 22.37], [7.501, 1.172, 22.65], [2.607, 6.31, 18.561], [3.664, 6.416, 22.174], [6.695, 0.745, 16.331], [2.535, 8.124, 20.513], [8.918, 9.919, 22.173], [7.502, 4.671, 22.656], [8.872, 8.172, 24.131], [3.618, 1.172, 24.125], [2.253, 8.169, 22.652], [6.06, 1.167, 24.175], [1.153, 4.795, 18.849], [2.235, 10.028, 15.518], [10.038, 1.396, 19.467], [9.141, 10.144, 20.088], [6.835, 8.312, 16.698], [8.866, 1.174, 24.126], [0.603, 8.081, 16.771], [1.478, 8.048, 18.612], [10.166, 6.419, 23.759], [0.33, 9.394, 19.468], [2.253, 4.671, 22.656], [4.918, 9.917, 23.754], [6.383, 2.922, 22.368], [1.138, 9.92, 22.372], [6.306, 4.981, 14.486], [4.074, 1.304, 16.88], [6.064, 4.667, 24.186], [9.89, 10.762, 16.285], [8.912, 2.925, 22.174], [4.915, 6.418, 23.762], [2.25, 1.172, 22.654], [3.663, 2.928, 22.175], [8.996, 6.215, 20.145], [7.504, 8.169, 22.655], [6.353, 4.769, 18.627], [1.134, 6.419, 22.365], [2.564, 1.117, 20.459], [7.83, 6.387, 18.534], [7.978, 8.144, 20.487], [8.783, 2.838, 19.934], [8.87, 4.677, 24.132], [3.666, 9.917, 22.169], [1.133, 2.92, 22.364], [2.927, 9.479, 18.275], [5.115, 8.253, 20.329], [4.974, 4.69, 20.239], [2.411, 4.719, 20.554], [3.704, 3.038, 19.997], [5.475, 9.935, 18.45], [10.165, 9.919, 23.761], [3.958, 6.49, 20.076], [0.815, 8.167, 24.182], [0.809, 1.172, 24.183], [4.915, 2.92, 23.76], [5.311, 6.568, 18.477], [0.813, 4.668, 24.182], [7.617, 4.697, 20.454], [3.622, 8.17, 24.124], [3.964, 9.971, 20.002], [10.164, 2.92, 23.758], [6.578, 8.194, 18.818], [8.182, 9.636, 18.436], [5.752, 1.538, 17.965], [6.389, 9.918, 22.362], [8.912, 6.422, 22.173], [1.366, 0.965, 17.837], [1.23, 5.037, 16.716], [7.788, 6.283, 14.102], [10.126, 4.436, 20.16], [1.255, 2.527, 15.88], [8.088, 9.912, 16.453], [5.544, 2.967, 14.66], [0.453, 9.377, 15.255], [3.982, 6.292, 11.64], [4.463, 9.565, 16.065], [4.752, 5.845, 15.145], [5.721, 4.635, 12.543], [10.073, 4.363, 14.828], [0.041, 6.53, 10.455], [0.0, 6.605, 18.904], [2.289, 3.151, 18.511], [2.347, 0.244, 12.782], [3.422, 3.822, 16.009], [8.819, 7.785, 13.268], [4.86, 3.444, 18.097], [9.07, 6.391, 16.422], [2.091, 4.91, 14.082]]}, "run_times": ["melt and quench of 2 cells with the learned potential PET-MAD, 64 runs (166 atoms): 2,729 to 7,114 s each on 4 vCPUs (AMD EPYC, Intel Xeon).", "r²SCAN relaxation, 127 runs (166 atoms): 375 to 3,554 s each on 16 vCPUs (AMD EPYC, Intel Xeon).", "HSE06 single point, 3 runs (166 atoms): 745 to 1,917 s each on 16 vCPUs (AMD EPYC, Intel Xeon)."]}